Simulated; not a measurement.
{"formula": "Ba6AsSe2Cl3", "space_group": "C2/m", "property": "optical response and colour of a metal", "method": {"name": "r²SCAN+rVV10", "program": "dft", "known_error": "In our tests on 21 metals, its reflectance near 633 nm missed the measured one by 4 percentage points in the median, but by 19 to 28 in copper, TiN and AuAl₂, and in an earlier test by 38 in VN."}, "notes": ["The spectrum is that of independent particles, without local fields or spin–orbit coupling. The free electrons' damping isn't calculated, but taken as 0.1 eV. The transitions between bands are smeared by 0.1 eV, and their lifetimes, which would smooth peaks and dips, are left out.", "A reflectance is a flat surface's at normal incidence, and the colour is that of its mirror reflection in daylight. They and ε are means over polarisations. The film is free-standing and has that mean ε, and the sunlight is AM1.5G. The sphere is far smaller than the wavelength, and a value for a range is a mean over photon energy. The dip is the lowest clear local minimum from 390 to 750 nm, and its place is only rough.", "The lowest plasmon is taken as the first energy at which ε₁ rises through zero with an ε₂ under 2, or under 5 if that zero is sharp. The strongest peak of energy loss can lie far higher."], "structure": {"cell": {"a": 8.022, "b": 13.917, "c": 7.797, "beta": 110.03}, "sites": [["Ba", "4i", 0.2484, 0, 0.7574], ["Ba", "8j", 0.2452, 0.1646, 0.2421], ["As", "2a", 0, 0, 0], ["Se", "4g", 0, 0.3335, 0], ["Cl", "2d", 0, 0.5, 0.5], ["Cl", "4h", 0, 0.1669, 0.5]], "relaxed_in": "r²SCAN+rVV10", "starting_structure": "a calculated one from the Alexandria database"}, "values": {"unscreened_plasma_energy_of_free_electrons_eV": 3.28, "polarisation_of_plasmon_and_onset": "none, as they are those of the mean ε", "lowest_plasmon_eV": 1.5, "interband_onset_eV": null, "width_of_clear_window_above_plasmon_eV": 0.76, "reflectance_percent": {"450 nm": 13, "550 nm": 12, "633 nm": 5, "650 nm": 4}, "permittivity_at_633_nm": {"ε1": 2.5, "ε2": 0.32}, "dip_in_reflectance": {"wavelength_nm": 740, "reflectance_percent": 1}, "interband_ε2": {"0.5 eV": 0.39, "0.75 eV": 0.29, "1 eV": 0.22, "1.25 eV": 0.17, "1.5 eV": 0.16, "2 eV": 0.18, "3 eV": 2.0, "5 eV": 3.0}, "colour_CIELAB": {"L*": 39, "a*": -11, "b*": -7, "C*": 13}, "sunlight_absorbed_by_an_opaque_piece_percent": 65, "daylight_through_a_10_nm_film_percent": 88, "width_of_hyperbolic_range_eV": 0.0, "absorption_of_a_small_sphere_in_water_um2_per_um3": {"400 to 700 nm": 6.6, "700 to 1350 nm": 29}, "mean_interband_ε2_from_800_to_2500_nm": 0.23}, "ground_state": {"method": "r²SCAN+rVV10", "program": "dft", "energy_above_hull_meV_per_atom": 4, "magnetic_order": "none"}, "notes_on_the_results": {"notes": ["With the transitions between bands, the lowest plasmon lies at 1.50 eV, where the mean ε₁ rises through zero and ε₂, with the free electrons' part, is 0.48.", "Up to 8 eV, the mean ε₂ of the transitions between bands has local peaks of 2.0 at 3.0 eV and 5.0 at 6.3 eV. It is already over 1 at 0.3 eV, the lowest energy that is looked at, so no onset is given. But it falls under 1 higher up. Counting only energies below 5 eV, it stays there longest from 0.32 eV, and that stretch ends at 2.26 eV. It stays under 1 from the plasmon up to 2.26 eV, which is a clear window of 0.76 eV.", "Between 0.5 and 5 eV, a small sphere of it in water absorbs with its most prominent peak at 1.17 eV, where its cross-section for each volume is 139 μm² per μm³ and ε is −3.6 + 0.87i for the polarisation that absorbs most. The sphere's plasmon needs ε₁ near −3.5 and a small ε₂.", "From 7.41 eV to 7.89 eV, ε₁ is negative for one polarisation and positive for another. But to count as hyperbolic it has to be larger in size than ε₂ in both, and no such range is 0.05 eV wide. Within that stretch it comes nearest at 7.64 eV, where ε is −0.75 + 3.7i along b and 0.61 + 2.5i perpendicular to the ab plane."]}, "run_times": {"this_property": ["r²SCAN+rVV10 single point with independent-particle optics (12 atoms, 180 k-points, 205 bands, k·p interpolation between the k-points): 79 s on 16 vCPUs (Intel Xeon)."]}}